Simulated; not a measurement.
{"formula": "Ti6GeSb2", "space_group": "P-62m", "property": "plasma frequency and Fermi velocity", "method": {"name": "r²SCAN", "program": "The DFT code and BoltzTraP2 26.3.1", "known_error": "In our tests on 28 metals, its plasma frequencies missed the measured ones by 13% in the median and were mostly too high, most of all in the magnets Fe and FeSn, at 1.7 and 2.6 times the measured."}, "notes": ["BoltzTraP2 interpolated the bands from 140 irreducible k-points. The sums over the Fermi surface are at 300 K, without spin–orbit coupling. The plasma frequency is Drude's, unscreened. All electrons are taken to have one mean free path λ, which isn't calculated. Correlations that make electrons heavier are left out."], "structure": {"cell": {"a": 7.076, "c": 3.731}, "sites": [["Ti", "3f", 0.3925, 0, 0], ["Ti", "3g", 0.7592, 0, 0.5], ["Ge", "1a", 0, 0, 0], ["Sb", "2d", "1/3", "2/3", 0.5]], "relaxed_in": "r²SCAN", "starting_structure": "a calculated one from the Open Quantum Materials Database"}, "values": {"plasma_frequency_eV": 1.48, "rms_fermi_velocity_1e5_m_per_s": 2.1, "resistivity_times_mean_free_path_1e-16_ohm_m2": 48.6, "lowest_plasma_frequency_eV": 1.43, "highest_plasma_frequency_eV": 1.59, "resistivity_times_mean_free_path_along_best_axis_1e-16_ohm_m2": 40.2, "resistivity_times_mean_free_path_along_worst_axis_1e-16_ohm_m2": 54.2}, "ground_state": {"method": "r²SCAN", "program": "dft", "energy_above_hull_meV_per_atom": 0, "magnetic_order": "none"}, "notes_on_the_results": {"notes": ["The plasma frequency is 1.43 eV in the ab plane and 1.59 along c, with a root mean square of 1.48. On their own k-mesh, these sums have 0.34 states per eV and atom at the Fermi level.", "The resistivity times λ is 54.2 × 10⁻¹⁶ Ω m² in the ab plane and 40.2 along c, with a harmonic mean of 48.6."]}, "run_times": {"this_property": ["r²SCAN single point with band energies (9 atoms, 396 k-points, bands at 56 k-points): 24 s on 4 vCPUs (AMD EPYC).", "r²SCAN single point with band energies, 2 runs (9 atoms, 396 k-points): 12 s (bands at 140 k-points) and 20 s (bands at 320 k-points) on 16 vCPUs (AMD EPYC).", "BoltzTraP2, band interpolation and Boltzmann transport, 2 runs (9 atoms, 7 bands): 4 s (140 irreducible k-points) and 5 s (56 irreducible k-points) on 4 vCPUs (Intel Xeon).", "Together these used 11 vCPU-minutes."]}}